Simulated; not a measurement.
{"formula": "Ti5Ni2Ge", "space_group": "I4/mcm", "property": "plasma frequency and Fermi velocity", "method": {"name": "r²SCAN", "program": "The DFT code and BoltzTraP2 26.3.1", "known_error": "In our tests on 28 metals, its plasma frequencies missed the measured ones by 13% in the median and were mostly too high, most of all in the magnets Fe and FeSn, at 1.7 and 2.6 times the measured."}, "notes": ["BoltzTraP2 interpolated the bands from 3848 irreducible k-points. The sums over the Fermi surface are at 300 K, without spin–orbit coupling. The plasma frequency is Drude's, unscreened. All electrons are taken to have one mean free path λ, which isn't calculated. Correlations that make electrons heavier are left out."], "structure": {"cell": {"a": 6.174, "c": 12.665}, "sites": [["Ti", "4c", 0, 0, 0], ["Ti", "16l", 0.157, 0.657, 0.1534], ["Ni", "8h", 0.3658, 0.8658, 0], ["Ge", "4a", 0, 0, 0.25]], "relaxed_in": "r²SCAN", "starting_structure": "a calculated one from the Alexandria database"}, "values": {"plasma_frequency_eV": 2.12, "rms_fermi_velocity_1e5_m_per_s": 1.69, "resistivity_times_mean_free_path_1e-16_ohm_m2": 20.1, "lowest_plasma_frequency_eV": 1.78, "highest_plasma_frequency_eV": 2.27, "resistivity_times_mean_free_path_along_best_axis_1e-16_ohm_m2": 17.6, "resistivity_times_mean_free_path_along_worst_axis_1e-16_ohm_m2": 27.9}, "ground_state": {"method": "r²SCAN", "program": "dft", "energy_above_hull_meV_per_atom": 69, "magnetic_order": "none"}, "notes_on_the_results": {"notes": ["The plasma frequency is 2.27 eV in the ab plane and 1.78 along c, with a root mean square of 2.12. On their own k-mesh, these sums have 0.91 states per eV and atom at the Fermi level.", "The resistivity times λ is 17.6 × 10⁻¹⁶ Ω m² in the ab plane and 27.9 along c, with a harmonic mean of 20.1."]}, "run_times": {"this_property": ["r²SCAN single point with band energies, 14 runs (16 atoms, 200 k-points): from 17 s (bands at 46 k-points) to 1.7 min (bands at 769 k-points) on 16 vCPUs, summing to 13 min.", "BoltzTraP2, band interpolation and Boltzmann transport, 4 runs (16 atoms): from 4 s (11 bands, 46 irreducible k-points) to 17 s (12 bands, 1,352 irreducible k-points) on 4 vCPUs (Intel Xeon), summing to 30 s.", "BoltzTraP2, band interpolation and Boltzmann transport (16 atoms, 12 bands, 3,848 irreducible k-points): 91 s on 32 vCPUs (AMD EPYC).", "Together these used 4.2 vCPU-hours."]}}